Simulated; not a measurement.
{"formula": "In2TeSe2", "space_group": "C2/m", "property": "one free layer's structure and bands, and the energy to peel it off the crystal", "method": {"name": "r²SCAN+rVV10, with HSE06 for the gap that is marked so", "program": "dft", "known_error": "In our tests its exfoliation energies lay within the wide scatter of measurements for three crystals and 35% under the one measurement for a fourth, the gaps of 11 monolayers were on average a fifth narrower than tunnelling spectra give on a substrate (which itself narrows them), and the ionisation energies of three dichalcogenides were within 0.15 eV of the usual values on a substrate, so that with the narrow gaps their affinities came out 0.4 to 0.6 eV too large, while wide-gap BN's ionisation energy was 1.5 eV too small. Those tests were all without HSE06."}, "notes": ["X lies along the layer's a, and Y along its b.", "The layer's other figures leave out spin–orbit coupling.", "The shortest contact between the crystal's layers is Se–Se.", "The layer was relaxed with about 14 Å of vacuum between its images, keeping its symmetry, and wasn't tested for distortions or unstable vibrations. Its cell is converged to about 0.3% by its stress, with any steps made between relaxations in fixed cells.", "The space group and the ground state are the bulk crystal's, as are the sizes of the errors in the later notes, though their warnings about the method hold for the layer too.", "The remaining notes are on the crystal's structure and ground state.", "Without spin–orbit coupling, a narrow gap in r²SCAN+rVV10 of a compound of Sb, Te, Hg or Tl can be too wide as well as too narrow."], "caution": "Some of these results are doubtful; see the notes after them.", "values": {"exfoliation_energy_meV_per_Å2": 16.6, "exfoliation_energy_meV_per_atom": 47, "layer_band_gap_eV": 0.8, "layer_gap_is_direct": false, "layer_least_direct_gap_eV": 0.96, "layer_valence_top_at": "Γ", "layer_conduction_bottom_at": "a point 0.6 of the way from Γ to Y", "layer_band_gap_hse06_eV": 1.1, "layer_band_gap_with_spin_orbit_eV": 0.84, "layer_ionisation_energy_eV": 5.57, "layer_electron_affinity_eV": 4.76, "layer_magnetic_order": "none", "layer_thickness_between_outermost_nuclei_Å": 8.04, "layer_strain_when_freed_percent": {"least": -0.4, "greatest": 0.1}, "layer_spacing_in_the_crystal_Å": 10.4, "shortest_contact_between_layers_Å": 3.78}, "structure": {"free_layer": {"layer_group_in_its_standard_setting": "p2_1/m11", "cell": {"a": 4.079, "b": 6.86, "gamma": 90.0}, "columns": ["element", "x", "y", "height_Å"], "atoms": [["In", 0.25, 0.9926, -2.805], ["In", 0.75, 0.5545, -2.047], ["In", 0.25, 0.4455, 2.047], ["In", 0.75, 0.0074, 2.805], ["Te", 0.25, 0.7619, -0.448], ["Te", 0.75, 0.2381, 0.448], ["Se", 0.75, 0.831, -4.02], ["Se", 0.25, 0.3586, -3.258], ["Se", 0.75, 0.6414, 3.258], ["Se", 0.25, 0.169, 4.02]], "relaxed_in": "r²SCAN+rVV10"}, "bulk_crystal": {"cell": {"a": 20.822, "b": 4.094, "c": 6.855, "beta": 93.17}, "sites": [["In", "4i", 0.1149, 0, 0.4701], ["In", "4i", 0.3468, 0, 0.9632], ["Te", "4i", 0.2291, 0, 0.2601], ["Se", "4i", 0.0944, 0, 0.8339], ["Se", "4i", 0.4425, 0, 0.7037]], "relaxed_in": "r²SCAN+rVV10", "starting_structure": "a calculated one from the Alexandria database"}}, "ground_state": {"method": "r²SCAN+rVV10", "program": "dft", "energy_above_hull_meV_per_atom": 43, "magnetic_order": "none"}, "notes_on_the_results": {"notes": ["Where the edges lie is less sure than the gap, since other valleys may come close.", "In HSE06, by the DFT code, at the same positions and without spin–orbit coupling, the layer's gap is 1.10 eV, indirect by 0.16 eV. The crystal's gap in HSE06 is 0.88 eV.", "In the DFT code's r²SCAN+rVV10, the layer's gap is 0.84 eV with spin–orbit coupling and 0.81 eV without.", "The remaining notes are on the crystal's structure and ground state.", "Another structure of this formula, one built by analogy with a form of Ga₂TeSe₂, in space group I4_1md, lies 34 meV per atom below the crystal."]}, "run_times": {"this_property": ["r²SCAN+rVV10 single point, 9 runs (10 atoms, 160 k-points): 10 to 17 s each on 16 vCPUs (AMD EPYC), summing to 2.0 min.", "r²SCAN+rVV10 single point, 3 runs (10 atoms, cell with vacuum): from 13 s (20 k-points) to 22 s (40 k-points) on 4 vCPUs (AMD EPYC), summing to 54 s.", "r²SCAN+rVV10 relaxation in a fixed cell, 4 runs (10 atoms, 40 k-points, cell with vacuum): from 17 s (6 steps) to 21 s (8 steps) on 16 vCPUs (AMD EPYC), summing to 76 s.", "r²SCAN+rVV10 single point with band energies, 4 runs (10 atoms, cell with vacuum): from 11 s (40 k-points, bands at 39 k-points) to 20 s (36 k-points, bands at 79 k-points) on 16 vCPUs (AMD EPYC), summing to 61 s.", "HSE06 single point with band energies (10 atoms, 30 k-points, bands at 6 k-points): 50 s on 32 vCPUs (AMD EPYC).", "HSE06 single point with band energies (10 atoms, 64 k-points, bands at 5 k-points): 53 s on 16 vCPUs (AMD EPYC).", "r²SCAN+rVV10+SOC single point with band energies (10 atoms, 20 k-points, bands at 15 k-points, cell with vacuum): 48 s on 16 vCPUs (AMD EPYC).", "Together these used 2.1 vCPU-hours."]}}